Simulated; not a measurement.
{"formula": "Nd4PdO7", "space_group": "P-1", "property": "relaxed structure and formation energy", "method": {"name": "r²SCAN", "program": "our DFT code", "known_error": "On compounds of trivalent lanthanides with 4f in the core in our tests, it missed measured volumes by 1.5% and five formation enthalpies by 0.1 eV per atom on average. Its competing phases and elements may have used any of our builds. Put on one zero, their energies agreed within 0.13 meV per atom in nine of ten, but about one magnetic run in fifty ended in another state."}, "notes": ["The hull is built from a list of measured and predicted phases of these elements, in the same method. Most of those were relaxed by a learned potential and then loosely by DFT, which in a few left the potential's cell as it was.", "A label such as Nd1 counts that element's sites, in the structure's order.", "The formation energy is relative to double hcp Nd, fcc Pd (ferromagnetic in r²SCAN, unlike the real metal; the moments lower that metal by about 10 meV per Pd atom) and O₂ molecules.", "Our list of phases has no other structure of this formula, so none was compared.", "Nd is calculated as trivalent, with its 4f electrons held in the core, so their moment and levels are left out. Its PAW file is pslibrary's, regenerated with an added f projector that was set by agreement with VASP.", "Holding 4f in the core leaves false steps in formation energy from one lanthanide to the next. In our tests against measurement, and relative to La₂O₃, the sesquioxides in plain r²SCAN are bound too weakly by 0.4 eV for each Pr, 0.25 for Nd and 0.1 for Sm, and too strongly by up to 0.1 for Tb to Er and 0.2 for Tm. Gd's and Lu's, with 4f in the valence, are 0.15 and 0.2 too weak on that scale. The steps are smaller in alloys. The energy above the hull mostly cancels these steps. A frozen 4f shell overstates the lanthanides' contraction. In our r²SCAN tests against measured cells, insulators' volumes were typically 2% too large with Pr or Nd and 1 to 2% too small with Dy to Tm, against 0.5% too large with Y, La or Lu.", "In our tests on compounds of Rh, Ir, Pd, Pt or Au with oxygen or a halogen, the gap in r²SCAN was typically 30 to 50% narrower than HSE06's, which may itself be too wide."], "structure": {"cell": {"a": 6.978, "b": 7.308, "c": 7.952, "alpha": 69.51, "beta": 71.87, "gamma": 84.02}, "sites": [["Nd", "2i", 0.2098, 0.6052, 0.2688], ["Nd", "2i", 0.2073, 0.6284, 0.7853], ["Nd", "2i", 0.3323, 0.172, 0.6218], ["Nd", "2i", 0.3625, 0.142, 0.1447], ["Pd", "1a", 0, 0, 0], ["Pd", "1b", 0, 0, 0.5], ["O", "2i", 0.0499, 0.9355, 0.2576], ["O", "2i", 0.1529, 0.4163, 0.0958], ["O", "2i", 0.1553, 0.4599, 0.5998], ["O", "2i", 0.2603, 0.8603, 0.9187], ["O", "2i", 0.2925, 0.9268, 0.4925], ["O", "2i", 0.4392, 0.3399, 0.2982], ["O", "2i", 0.4917, 0.2111, 0.8241]], "relaxed_in": "r²SCAN", "before_relaxation": {"source": "a calculated one from the Materials Project", "space_group": "P-1", "cell": {"a": 6.941, "b": 7.235, "c": 7.968, "alpha": 70.04, "beta": 71.99, "gamma": 83.48}, "sites": [["Nd", "2i", 0.2096, 0.6038, 0.2726], ["Nd", "2i", 0.2219, 0.6096, 0.7882], ["Nd", "2i", 0.3313, 0.1648, 0.623], ["Nd", "2i", 0.3547, 0.1435, 0.1432], ["Pd", "1a", 0, 0, 0], ["Pd", "1b", 0, 0, 0.5], ["O", "2i", 0.0496, 0.9364, 0.2567], ["O", "2i", 0.1454, 0.4164, 0.1023], ["O", "2i", 0.155, 0.4566, 0.5985], ["O", "2i", 0.2668, 0.8607, 0.9204], ["O", "2i", 0.293, 0.9145, 0.4905], ["O", "2i", 0.4305, 0.3285, 0.3026], ["O", "2i", 0.4684, 0.2451, 0.8224]]}}, "values": {"formation_energy_eV_per_atom": -3.137, "energy_above_hull_meV_per_atom": 4, "band_gap_eV": 1.33, "gap_is_direct": false, "least_direct_gap_eV": 1.41, "density_g_per_cm3": 7.32, "volume_Å3_per_atom": 15.04, "magnetic_order_without_4f_moments": "none", "dimensions_of_bonding": 3, "is_polar": false, "nearest_neighbours_Å": {"Pd–O": 2.03, "Nd–O": 2.31}, "neighbours": {"Nd1": "7 O at 2.37 to 2.69 Å", "Nd2": "6 O at 2.35 to 2.53 Å and 1 Pd at 3.39 Å", "Nd3 and Nd4": "7 O at 2.31 to 2.64 Å and 1 Pd at 3.08 to 3.10 Å [more O from 3.42 Å]", "Pd1": "4 O (2 at 2.03 and 2 at 2.07 Å) and 2 Nd at 3.10 Å [PdO₄ square]", "Pd2": "4 O (2 at 2.04 and 2 at 2.06 Å) and 6 Nd (2 at 3.08, 2 at 3.28 and 2 at 3.39 Å) [PdO₄ square]", "O1": "2 Pd at 2.06 and 2.07 Å (149° apart) and 3 Nd (1 at 2.52, 1 at 2.54 and 1 at 2.64 Å)", "O2, O3 and O6": "4 Nd at 2.31 to 2.46 Å", "O4 and O5": "1 Pd at 2.03 to 2.04 Å and 4 Nd at 2.40 to 2.69 Å", "O7": "4 Nd at 2.31 to 2.63 Å"}, "shortest_distances_of_other_pairs_Å": {"Nd–Nd": 3.42, "Pd–Pd": 3.98}, "lowest_mixture_of_other_formulas": [{"formula": "Nd2O3", "space_group": "Ia-3", "share_of_atoms": 0.625, "formation_energy_eV_per_atom": -3.616, "structure_is_from": "the Materials Project"}, {"formula": "Nd2Pd2O5", "space_group": "P4_2/m", "share_of_atoms": 0.375, "formation_energy_eV_per_atom": -2.35, "structure_is_from": "the Materials Project"}], "energy_above_that_mixture_meV_per_atom": 4}, "notes_on_the_results": {"notes": ["DFT reaches this structure both by itself and after a learned potential has taken the relaxation's first steps. No distortion of lower symmetry was looked for, except any that an order of spins or orbitals brings, so the crystal may be unstable against one.", "Through its 6 to 7 O, each Nd shares a face with 0 to 1 Nd, edges with 6 to 8 Nd and 0 to 2 Pd, and corners with 4 to 6 Nd and 1 to 2 Pd. Through its 4 O, each Pd shares edges with 4 Nd, and corners with 6 Nd and 2 Pd (Pd–O–Pd 149°).", "The relaxed crystal is itself among the listed phases, one from the Materials Project, and the Materials Project or the COD lists a sample in its space group.", "No moments survive from a start with parallel spins.", "The band gap is indirect, from the zone-boundary point k = (0.5, −0.5, 0) to the zone-boundary point k = (0, 0.5, 0). The least direct gap lies at the zone-boundary point k = (0, 0.5, 0). Here k is in the reciprocal axes of the conventional cell."]}, "run_times": {"relaxation_and_ground_state": ["The learned potential PET-OMat, first guess at the structure, which DFT may not use (24 atoms): 8 s on 4 vCPUs (Intel Xeon).", "Our DFT code, r²SCAN single point, 3 runs (24 atoms): from 13 s (36 k-points, spin-polarised) to 18 s (112 k-points) on 16 vCPUs (AMD EPYC), summing to 45 s.", "Our DFT code, r²SCAN relaxation, 2 runs (24 atoms): 12 s (18 k-points, 6 steps) and 22 s (36 k-points, 7 steps) on 16 vCPUs (AMD EPYC).", "Our DFT code, r²SCAN single point with band energies, 3 runs (24 atoms, 36 k-points): from 11 s (bands at 15 k-points) to 14 s (bands at 77 k-points) on 16 vCPUs (AMD EPYC), summing to 37 s.", "Together these used 31 vCPU-minutes."]}}